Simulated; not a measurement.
{"formula": "Ag2FeGeS4", "space_group": "I-42m", "property": "relaxed structure and formation energy", "method": {"name": "r²SCAN", "program": "dft", "known_error": "On compounds other than oxides and halides in our tests, it missed measured formation enthalpies by 0.06 eV per atom and volumes by 1.6% on average. Its competing phases and elements may have used any of our builds. Put on one zero, their energies agreed within 0.13 meV per atom in nine of ten, but about one magnetic run in fifty ended in another state."}, "notes": ["A learned potential took the relaxation's first steps, and DFT finished it. No distortion of lower symmetry was looked for, except any that an order of spins or orbitals brings, so the crystal may be unstable against one.", "The hull is built from a list of measured and predicted phases of these elements, in the same method. Most of those were relaxed by a learned potential and then loosely by DFT, which in a few left the potential's cell as it was.", "In our tests the cohesive energies of 22 transition metals missed by 0.4 eV per atom on average, and a compound carries its elements' errors in proportion.", "Our list of phases has no other structure of this formula, so none was compared.", "Its gap is called direct or indirect in the zone of the magnetic cell, which is twice as large as the crystal's primitive cell and folds its bands.", "r²SCAN can choose the wrong magnetic order, or give one to a crystal that really has none."], "caution": "Some of these results are doubtful; see the notes after them.", "values": {"formation_energy_eV_per_atom": -0.363, "energy_above_hull_meV_per_atom": 14, "cohesive_energy_eV_per_atom": 3.63, "band_gap_eV": 0.89, "gap_is_direct": false, "least_direct_gap_eV": 0.97, "density_g_per_cm3": 4.59, "volume_Å3_per_atom": 21.37, "magnetic_order": "antiferromagnetic", "kind_of_order_is_decided_in_this_method": true, "net_moment_μB_per_formula_unit": 0.0, "dimensions_of_bonding": 3, "is_polar": false, "nearest_neighbours_Å": {"Ge–S": 2.25, "Fe–S": 2.33, "Ag–S": 2.54}, "neighbours": {"Ag": "4 S at 2.54 Å [AgS₄ tetrahedron, angles 97 to 116°]", "Fe": "4 S at 2.33 Å [FeS₄ tetrahedron]", "Ge": "4 S at 2.25 Å [GeS₄ tetrahedron]", "S": "1 Ge at 2.25 Å, 1 Fe at 2.33 Å and 2 Ag at 2.54 Å"}, "shortest_distances_of_other_pairs_Å": {"Ag–Ag": 3.8, "Fe–Ge": 3.8, "Ag–Fe": 4.0, "Ag–Ge": 4.0}, "lowest_mixture_of_other_formulas": [{"formula": "AgFe2S3", "space_group": "P2_1/c", "share_of_atoms": 0.375, "formation_energy_eV_per_atom": -0.503, "structure_is_from": "the Materials Project"}, {"formula": "Ag2GeS3", "space_group": "Cc", "share_of_atoms": 0.375, "formation_energy_eV_per_atom": -0.301, "structure_is_from": "our own calculations"}, {"formula": "GeS2", "space_group": "P2_1/c", "share_of_atoms": 0.188, "formation_energy_eV_per_atom": -0.402, "structure_is_from": "the Materials Project"}, {"formula": "Ag", "share_of_atoms": 0.062}], "energy_above_that_mixture_meV_per_atom": 14}, "structure": {"cell": {"a": 5.372, "c": 11.851}, "sites": [["Ag", "4d", 0, 0.5, 0.25], ["Fe", "2a", 0, 0, 0], ["Ge", "2b", 0, 0, 0.5], ["S", "8i", 0.2436, 0.2436, 0.3919]], "relaxed_in": "r²SCAN", "before_relaxation": {"source": "a calculated one from the Open Quantum Materials Database", "space_group": "I-42m", "cell": {"a": 5.485, "c": 11.481}, "sites": [["Ag", "4d", 0, 0.5, 0.25], ["Fe", "2a", 0, 0, 0], ["Ge", "2b", 0, 0, 0.5], ["S", "8i", 0.2472, 0.2472, 0.3915]]}}, "notes_on_the_results": {"notes": ["Through its 4 S, Ag shares corners with 4 Ag (Ag–S–Ag 97°), 4 Fe and 4 Ge. Through its 4 S, Fe shares corners with 8 Ag and 4 Ge. Through its 4 S, Ge shares corners with 8 Ag and 4 Fe.", "The formation energy is relative to fcc Ag, ferromagnetic bcc Fe, diamond Ge and orthorhombic S₈.", "Without a U, the gap in r²SCAN of a compound with moments on an open d shell can be several times too narrow."]}, "run_times": {"relaxation_and_ground_state": ["The learned potential PET-OMat, first guess at the structure, which DFT may not use (8 atoms): 14 s on 4 vCPUs (AMD EPYC).", "r²SCAN single point, 8 runs: from 6 s (8 atoms, 147 k-points, spin-polarised, light settings) to 29 s (16 atoms, 64 k-points, spin-polarised, light settings) on 4 vCPUs (AMD EPYC), summing to 2.2 min.", "r²SCAN single point, 2 runs (16 atoms, spin-polarised): 13 s (64 k-points, light settings) and 17 s (128 k-points) on 16 vCPUs (AMD EPYC).", "r²SCAN relaxation (8 atoms, 147 k-points, spin-polarised, 6 steps): 11 s on 16 vCPUs (AMD EPYC).", "r²SCAN single point with band energies, 3 runs (16 atoms, 128 k-points, spin-polarised): from 19 s (bands at 15 k-points) to 60 s (bands at 113 k-points) on 16 vCPUs (AMD EPYC), summing to 1.9 min.", "Together these used 51 vCPU-minutes."]}}